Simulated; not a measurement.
{"formula": "AlSiO3", "space_group": "P-31m", "property": "point defect", "of": {"defect": "F on O's site"}, "method": {"name": "r²SCAN supercell at one k-point, searched from several starting structures in PBEsol, corrected for its size, and set against HSE06's band edges", "program": "VASP 6.6.1, with our DFT code for the band edges and the permittivity, and pydefect 0.10.1 for the correction"}, "notes": ["Charges from +1 to −1 were calculated, in a supercell of 80 atoms whose images lie 9.9 Å apart. There, at one mean-value k-point, away from Γ, VASP relaxed twelve defect structures with PBEsol, and then, with r²SCAN, the best at each charge that the defect held. A relaxation stops, often at its first step in the second functional, once it is predicted to gain under 4 meV more in the first or 8 meV in the second, and that gain is counted. One that runs out of steps may have up to 50 meV left. The size correction (after Kumagai and Oba) uses a static permittivity of 6.7 to 6.8 by axis.", "The remaining notes are on the crystal's structure and ground state.", "The gap in r²SCAN is typically 20 to 30% too narrow, by our tests."], "caution": "Some of these results are doubtful; see the notes after them.", "values": {"host_band_gap_eV": 6.81, "stable_charges": [1, 0, -1], "transition_levels": [{"charges": "+1/0", "above_valence_band_eV": 4.26, "below_conduction_band_eV": 2.55}, {"charges": "0/-1", "above_valence_band_eV": 4.97, "below_conduction_band_eV": 1.84}], "formation_energy_with_fermi_level_at_valence_band_top_eV": {"+1": -1.5, "0": 2.76, "-1": 7.73}, "formation_energy_with_fermi_level_in_mid_gap_eV": 1.9, "growth_for_these_energies": {"favours_the_defect": "most", "chemical_potentials_from_elements_at_0_K_eV": {"F": -4.87, "O": -4.53}, "in_equilibrium_with": ["the phases into which the crystal would decompose, in its place", "elemental Si", "solid SiO₂ from the Materials Project", "solid Al₂SiO₅ from the Materials Project", "solid Al₂SiO₄F₂ from the Materials Project"]}, "unpaired_electrons": {"+1": 0, "0": 1, "-1": 0}, "capture_of_a_carrier": {"charge_before": 0, "captures": "hole", "zero_phonon_line_eV": 4.26, "relaxation_energy_eV": 1.93, "mean_phonon_energy_meV": 61, "huang_rhys_factor": 31.7, "classical_barrier_to_nonradiative_capture_eV": 0.71, "emission_peak_if_radiative_eV": 2.33, "emission_width_at_300_K_eV": 0.89}}, "structure": {"cell": {"a": 4.712, "c": 5.587}, "sites": [["Al", "2c", "1/3", "2/3", 0], ["Si", "2e", 0, 0, 0.292], ["O", "6k", 0.33, 0, 0.1871]], "relaxed_in": "r²SCAN", "starting_structure": "a calculated one from the Alexandria database"}, "ground_state": {"method": "r²SCAN", "program": "our DFT code", "energy_above_hull_meV_per_atom": 82, "magnetic_order": "none"}, "notes_on_the_results": {"notes": ["Aligned by the mean electrostatic potential, HSE06's valence-band top lies 0.67 eV below r²SCAN's, and its conduction-band bottom 0.25 eV above r²SCAN's, whose gap is 5.90 eV with the supercell's settings. Unless it is said below, a deep level stays put while those edges move, so its depth changes by that edge's shift.", "At a charge of +1, it has 1 Si at 1.77 Å and 2 Al at 2.14 Å, where O had 1 Si at 1.66 Å and 2 Al at 1.89 Å. At a charge of 0, with one unpaired electron and 54% of the atoms' spin on one Si, it has 2 Al at 1.83 Å, where O had 1 Si at 1.66 Å and 2 Al at 1.89 Å (of which 1 Si is now 2.88 Å away), and one Si atom has moved 1.0 Å away from the defect's site. At a charge of −1, it has 2 Al at 1.81 Å, where O had 1 Si at 1.66 Å and 2 Al at 1.89 Å (of which 1 Si is now 3.24 Å away), and lies 0.3 Å off the site, and one Si atom has moved 1.3 Å away from the defect's site.", "These energies put the crystal 82 meV per atom above its competing phases of other formulas, so it is taken as level with them, which narrows the chemical potentials' range or fixes them.", "At a charge of 0 the defect can capture a hole from the valence-band top, which frees 4.26 eV. The atoms then move, by 4.8 amu^½ Å in mass-weighted distance, and give 1.93 eV to phonons, so the emission peaks at 2.33 eV. Of that relaxation, 0.30 eV is the correction for the cell's size, mostly for the ions' polarisation beyond it. The motion and its forces are only those within the cell. By the forces that set off that motion, the phonons' mean energy is 61 meV, and so the Huang–Rhys factor is 32. That makes the band 0.81 eV wide at half its height in the cold, and 0.89 eV at 300 K. The two states' parabolas cross 0.71 eV up, which is the classical barrier to capture without light. Any error in HSE06's gap passes into these energies. Stiff modes rule the phonons' mean energy, so the Huang–Rhys factor is a lower bound. The hole is taken from its band's edge, though by this method it first traps itself in this crystal, by 0.67 eV, which would lower the zero-phonon line by as much. In our tests in GaN, this method's emission peaks were 0.15 to 0.9 eV too low.", "F₂ and O₂ are taken as no richer than at 1000 K and 1 bar, and all else is at 0 K. With the Fermi level less than 1.50 eV above the valence-band top its energy is below zero, so it would form until it had pushed the Fermi level back. No growth is in equilibrium with so unstable a crystal. Its own atoms' chemical potentials are on average 0.08 eV higher than those that are used, and one element's may be many times that, which would shift the formation energies, but not the levels.", "Only the nearest neighbours are listed, so longer bonds may be left out. HSE06 often makes so wide a gap too narrow, by a few tenths of an eV or, in the widest, by over 2 eV, so levels may lie further from one edge or both than is given, and one just inside the true gap may be missed. The edges' error also passes into the formation energies of charged states, and of those with a shallow or localised carrier."], "on_the_method": {"known_error": "Twenty donors' levels were 0.15 eV from measured ones on average, but the seven deeper than 0.1 eV were 0.4 off and the worst 1.4; formation energies were 0.5 eV off for Schottky and Frenkel pairs, nearly all in halides, and a like calculation of neutral oxygen vacancies was 0.8 eV off."}}, "run_times": {"this_property": ["Our DFT code, r²SCAN single point (10 atoms, 100 k-points): 5 s on 4 vCPUs (AMD EPYC).", "Our DFT code, HSE06 single point with band energies (10 atoms, 4×4×4 k-mesh, bands at 5 k-points): 12 s on 16 vCPUs (AMD EPYC).", "Our DFT code, r²SCAN single point with band energies (10 atoms, 6×6×6 k-mesh, bands at 4 k-points): 6 s on 4 vCPUs (AMD EPYC).", "Our DFT code, r²SCAN DFPT Γ-point phonons, permittivity and Born charges with their ground state (10 atoms, 100 k-points, further k-points of its own for the field's response): 13 s on 16 vCPUs (AMD EPYC).", "pydefect, finite-size charge corrections, 13 runs: 3 to 4 s each on 4 vCPUs (AMD EPYC), summing to 43 s.", "Its runs, timed or not, include those on the perfect crystal, and any on an element, but not those behind its hull of competing phases."]}}